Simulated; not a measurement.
{"formula": "Sc2Zn3Sn", "space_group": "Fmmm", "property": "Bader charges", "method": {"name": "r²SCAN, with Bader's analysis of the density", "program": "our DFT code", "known_error": "In our tests on over 100 crystals, our DFT code's and VASP's mean charges of an element differed by 0.01 e in the median, and by about 0.3 e at most, in perchlorates, where our DFT code's match a calculation with all the electrons."}, "notes": ["Sites are numbered by element in the order of the structure's list, and are given only where an element's atoms differ by 0.05 e or more.", "A Bader charge is not an oxidation state: in a salt it's usually smaller, and in an alloy it also counts how the atoms share the space.", "Our own script averages the atoms' charges, and gives any maximum of the density on a bond between two like atoms of a non-metal or metalloid to those atoms.", "Electrons between the atoms, as in an electride, count as an atom's unless the density has a maximum there.", "The values leave out spin–orbit coupling."], "caution": "The crystal's structure or ground state is in some doubt; see the notes after the results.", "values": {"mean_charges_e": {"Sc": 1.44, "Zn": -0.58, "Sn": -1.15}, "charges_of_unlike_sites_e": {"Zn1": -0.54, "Zn2": -0.6}, "mean_basin_volumes_Å3": {"Sc": 12.4, "Zn": 19.2, "Sn": 28.5}}, "structure": {"cell": {"a": 6.562, "b": 8.847, "c": 15.315}, "sites": [["Sc", "8f", 0.25, 0.25, 0.25], ["Sc", "8g", 0.2439, 0, 0], ["Zn", "8i", 0, 0, 0.1606], ["Zn", "16m", 0, 0.2419, 0.0796], ["Sn", "8i", 0, 0, 0.3345]], "relaxed_in": "r²SCAN", "starting_structure": "a calculated one from the Alexandria database"}, "ground_state": {"method": "r²SCAN", "program": "our DFT code", "energy_above_hull_meV_per_atom": 12, "magnetic_order": "ferromagnetic"}, "notes_on_the_results": {"notes": ["The remaining notes are on the crystal's structure and ground state.", "DFT often gives a metal weak moments that the real one lacks, so this one's may not be real."]}, "run_times": {"this_property": ["Our DFT code, r²SCAN single point with Bader charges (12 atoms, 384 k-points, spin-polarised): 42 s on 16 vCPUs (AMD EPYC)."]}}